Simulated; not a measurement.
{"formula": "MgCo6SbAs3", "space_group": "P-6m2", "property": "plasma frequency and Fermi velocity", "method": {"name": "r²SCAN", "program": "The DFT code and BoltzTraP2 26.3.1", "known_error": "In our tests on 28 metals, its plasma frequencies missed the measured ones by 13% in the median and were mostly too high, most of all in the magnets Fe and FeSn, at 1.7 and 2.6 times the measured."}, "notes": ["BoltzTraP2 interpolated the bands from 330 irreducible k-points. The sums over the Fermi surface are at 300 K, without spin–orbit coupling, averaged over magnetic domains. The plasma frequency is Drude's, unscreened. All electrons are taken to have one mean free path λ, which isn't calculated. Correlations that make electrons heavier are left out.", "These are the figures of the magnetic order that is given, and can change much with that order.", "The remaining notes are on the crystal's structure and ground state.", "r²SCAN puts the magnetic metals Cr, Fe and Co too low in energy beside many of their compounds, so one that has been made can seem unstable, most of all where that element is among its competing phases.", "r²SCAN can give a metal moments that are too large, or that the real one lacks, and can choose the wrong order."], "caution": "The crystal's structure or ground state is in some doubt; see the notes after the results.", "values": {"plasma_frequency_eV": 1.45, "rms_fermi_velocity_1e5_m_per_s": 1.86, "resistivity_times_mean_free_path_1e-16_ohm_m2": 49.0, "lowest_plasma_frequency_eV": 0.86, "highest_plasma_frequency_eV": 2.2, "resistivity_times_mean_free_path_along_best_axis_1e-16_ohm_m2": 23.8, "resistivity_times_mean_free_path_along_worst_axis_1e-16_ohm_m2": 105}, "structure": {"cell": {"a": 6.98, "c": 3.589}, "sites": [["Mg", "1a", 0, 0, 0], ["Co", "3j", 0.5429, 0.4571, 0], ["Co", "3k", 0.1932, 0.8068, 0.5], ["Sb", "1c", "1/3", "2/3", 0], ["As", "3k", 0.8183, 0.1817, 0.5]], "relaxed_in": "r²SCAN", "starting_structure": "a calculated one from the Open Quantum Materials Database"}, "ground_state": {"method": "r²SCAN", "program": "dft", "energy_above_hull_meV_per_atom": 163, "magnetic_order": "antiferromagnetic", "kind_of_order_is_decided_in_this_method": false}, "notes_on_the_results": {"notes": ["The plasma frequency is 0.86 eV in the ab plane and 2.20 along c, with a root mean square of 1.45. On their own k-mesh, these sums have 0.32 states per eV and atom at the Fermi level.", "The resistivity times λ is 105 × 10⁻¹⁶ Ω m² in the ab plane and 23.8 along c, with a harmonic mean of 49.0.", "The remaining notes are on the crystal's structure and ground state.", "The magnetic order is undecided, since the lowest states are too close to rank with confidence.", "In its magnetic order, a distortion shifts atoms by up to 0.02 Å, which is averaged out in the structure that is given."]}, "run_times": {"this_property": ["r²SCAN single point with band energies, 5 runs (22 atoms, 336 k-points, spin-polarised): from 66 s (bands at 54 k-points) to 3.5 min (bands at 320 k-points) on 16 vCPUs (AMD EPYC), summing to 12 min.", "BoltzTraP2, band interpolation and Boltzmann transport, 3 runs (22 atoms, 20 bands): from 4 s (54 irreducible k-points) to 6 s (330 irreducible k-points) on 4 vCPUs (AMD EPYC), summing to 14 s.", "Together these used 3.2 vCPU-hours."]}}